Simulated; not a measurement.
{"formula": "FeZrI6", "space_group": "P-31m", "property": "orbital make-up of the electronic states", "method": {"name": "r²SCAN+U+rVV10 (U = 2.5 eV on Fe), with Löwdin's projections of the states", "program": "our DFT code", "known_error": "In our tests on eleven compounds of Cr to Ni, VASP's U, which acts on other orbitals than our DFT code's, gave the d states 1 to 9 points more of the valence edge, in one made the lowest empty state another band's, and moved the d states' centre up by up to 0.4 eV and the anion's p down by up to 0.6 in the five where those were compared, while another choice of orbitals often changes a share by 10 to 60% of itself."}, "notes": ["Our DFT code projects the states on free atoms' orbitals, made orthogonal by Löwdin's method, and our own script averages over energy, so counts and shares are approximate.", "A shell's centre is the mean energy of the middle 80% of its filled states, over all its element's atoms, and its marks are the means around their 10% and 90% points. Its count includes its share of the bonds, so a formally empty shell has one too.", "Energies are from the valence-band top, and states are counted down to −12 eV, or −17 for Zr 4d and I 5p. A shell may have gaps between its marks, so its centre is a mean and needn't be a level. Weight in a distant band can pull a mark far out, and the centre too.", "The U lowers the filled states of the shell that it acts on and raises the empty ones, so these figures depend on its size.", "The shares of the highest filled and the lowest empty state are means over any states that are degenerate with them. Those within 0.3 eV can differ, since a flatter band nearby can outweigh that state.", "The rest of the states lies in shells that aren't named, such as most elements' outer s, or in no orbital, as between the atoms. Most metals' empty p shells aren't projected on, so their neighbours' counts and shares take in part of that weight.", "These states are calculated without spin–orbit coupling, which would split I 5p.", "The remaining notes are on the crystal's structure and ground state.", "In our tests on five chlorides and bromides, the gap in r²SCAN with a U was up to 1.5 eV too narrow.", "With spin–orbit coupling a gap in r²SCAN+U+rVV10 is usually too narrow, so it needn't be nearer the real one than the gap without.", "r²SCAN+U+rVV10 can choose the wrong magnetic order, or give one to a crystal that really has none."], "caution": "The crystal's structure or ground state is in some doubt; see the notes after the results.", "structure": {"cell": {"a": 7.198, "c": 6.662}, "sites": [["Fe", "1a", 0, 0, 0], ["Zr", "1b", 0, 0, 0.5], ["I", "6k", 0.3215, 0, 0.2473]], "relaxed_in": "r²SCAN+U+rVV10 (U = 2.5 eV on Fe)", "starting_structure": "a calculated one from the Alexandria database"}, "values": {"filled_shells": {"Fe 3d": {"electrons_per_atom": 6.3, "centre_eV": -4.33, "lower_mark_eV": -5.4, "upper_mark_eV": -1.0}, "Zr 4d": {"electrons_per_atom": 2.7, "centre_eV": null, "lower_mark_eV": null, "upper_mark_eV": -1.3}, "I 5p": {"electrons_per_atom": 5.3, "centre_eV": -1.82, "lower_mark_eV": -3.5, "upper_mark_eV": -0.4}}, "shares_within_0.3_eV_of_the_valence_band_top_percent": {"I 5p": 97, "Fe 3d": 2, "Zr 4d": 1, "the rest": 1}, "shares_within_0.3_eV_of_the_conduction_band_bottom_percent": {"Zr 4d": 60, "Fe 3d": 21, "I 5p": 17, "the rest": 3}, "shares_of_the_highest_filled_state_percent": {"I 5p": 100}, "shares_of_the_lowest_empty_state_percent": {"Zr 4d": 59, "Fe 3d": 24, "I 5p": 14, "the rest": 4}}, "ground_state": {"method": "r²SCAN+U+rVV10", "program": "our DFT code", "energy_above_hull_meV_per_atom": 3, "magnetic_order": "antiferromagnetic"}, "notes_on_the_results": {"notes": ["Part of Zr 4d lies far down, among the s bands, which pull its lower mark down to −8.0 eV, and can pull its centre too, which comes out at −2.63 eV, so neither is given as a value.", "The remaining notes are on the crystal's structure and ground state.", "The crystal's relaxation began in space group C2/m with 8 atoms in the primitive cell, and ended within 0.03 Å of the higher symmetry of space group P-31m.", "The electrons with a U may settle in several states, and this is the lowest that a search found in this cell."]}, "run_times": {"this_property": ["Our DFT code, r²SCAN+U+rVV10 single point with density of states (16 atoms, 48 k-points, 405-point k-mesh for the density of states, spin-polarised): 88 s on 16 vCPUs (AMD EPYC)."]}}